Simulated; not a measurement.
{"formula": "Ra2YNbO6", "space_group": "Fm-3m", "property": "refractive index and optical absorption", "method": {"name": "r²SCAN by independent particles, moved to HSE06's gap, without excitons, local fields, phonons or spin–orbit coupling", "program": "dft", "known_error": "In our tests on 54 crystals with direct gaps over 1.2 eV, it missed the refractive index measured below the gap by 3% on average, while Abbe numbers were about a quarter too high, and absorption near the edge was often only half the measured."}, "notes": ["The onsets share the error of HSE06's gap. In our tests on 35 oxides of early transition metals to which it gave over 4 eV, HSE06's gap was always wider than the measured one, mostly an edge of absorption, by 1.0 eV on average.", "The remaining notes are on the crystal's structure and ground state.", "Nearly all the compounds of Ra from which the hull is built are copies of like elements' compounds, so a missing competing phase is likelier than usual.", "In a wide-gap oxide of Ti, V, Nb, Ta, Mo or W, the gap in r²SCAN is typically 0 to 15% below the measured edge of absorption, by our tests."], "values": {"refractive_index_at_long_wavelengths": 2.07, "electronic_permittivity": 4.28, "refractive_index_at_589_nm": 2.12, "abbe_number": 32, "onset_of_direct_absorption_at_1_per_μm_eV": 4.75, "onset_above_band_gap_eV": 0.27, "onset_of_direct_absorption_at_10_per_μm_eV": 4.89, "direct_absorption_at_589_nm_per_μm": 0, "efficiency_of_an_ideal_solar_cell_0.5_μm_thick_by_direct_absorption_percent": 0.0}, "structure": {"cell": {"a": 8.541}, "sites": [["Ra", "8c", 0.25, 0.25, 0.25], ["Y", "4a", 0, 0, 0], ["Nb", "4b", 0.5, 0.5, 0.5], ["O", "24e", 0.2649, 0, 0]], "relaxed_in": "r²SCAN", "starting_structure": "a guess, made by putting other elements into another crystal's structure, with its cell estimated from like compounds, by learned potentials and a fit to DFT's volumes"}, "ground_state": {"method": "r²SCAN", "program": "dft", "energy_above_hull_meV_per_atom": 0, "magnetic_order": "none"}, "notes_on_the_results": {"notes": ["Every transition is moved up by 0.99 eV, which makes the least direct gap 4.50 eV, as in HSE06. The band gap in HSE06 is 4.48 eV, and without phonons nothing is absorbed between the two.", "The transition across r²SCAN's least direct gap, at X, is forbidden or nearly so: its Kane energy 2|p|²/m is under 0.01 eV. The first transition at that point whose mean Kane energy is 1 eV or more lies 0.39 eV higher.", "Up to 12 eV, the mean ε₂, smoothed by 0.1 eV, has peaks of 7.0 at 6.2 eV, 4.8 at 8.2 eV and 7.3 at 9.3 eV."]}, "run_times": {"this_property": ["HSE06 single point with band energies (10 atoms, 3×3×3 k-mesh, bands at 3 k-points): 7 s on 16 vCPUs (AMD EPYC).", "r²SCAN single point with independent-particle optics, 2 runs (10 atoms, 5×5×5 k-mesh): 14 s (1 k-point for the optics, 39 empty bands) and 81 s (53 empty bands, k·p interpolation between the k-points) on 4 vCPUs (Intel Xeon).", "Together these used 8.2 vCPU-minutes."]}}